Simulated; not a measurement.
{"formula": "SnO2", "space_group": "P4_2/mnm", "property": "point defect", "of": {"defect": "interstitial Al"}, "method": {"name": "r²SCAN supercell at one k-point, searched from several starting structures in PBEsol, relaxed in VASP, given its energies by single points in our DFT code, corrected for its size, and set against HSE06's band edges, with VASP's changes of energy in a larger supercell of 144 atoms", "program": "VASP 6.6.1 for the supercells' structures, with our DFT code for their energies, our DFT code for the band edges and the permittivity, and pydefect 0.10.1 for the correction", "known_error": "This sort of defect wasn't checked systematically, but donors' levels deeper than 0.1 eV were 0.4 eV from measured ones on average, and anion vacancies' 0.6 eV; formation energies were 0.5 eV off for Schottky and Frenkel pairs, nearly all in halides, and a like calculation of neutral oxygen vacancies was 0.8 eV off; those tests had no larger supercell. All those tests but the oxygen vacancies' had VASP's energies for the supercells, and not our DFT code's. The cells weren't relaxed again in our DFT code, which would usually change the energies only slightly."}, "notes": ["Charges from +3 to +1 were calculated, in a supercell of 72 atoms whose images lie 9.5 Å apart. There, at one mean-value k-point, away from Γ, VASP relaxed eight defect structures with PBEsol, and then, with r²SCAN, the best at each charge that the defect held. A relaxation stops, often at its first step in the second functional, once it is predicted to gain under 4 meV more in the first or 8 meV in the second, and that gain is counted. One that runs out of steps may have up to 50 meV left. The size correction (after Kumagai and Oba) uses a static permittivity of 9.6 to 11.9 by axis.", "The remaining notes are on the crystal's structure and ground state.", "The gap of an oxide of Zn, Cd, In or tetravalent Sn in r²SCAN is often half the real one."], "caution": "Some of these results are doubtful; see the notes after them.", "structure": {"cell": {"a": 4.76, "c": 3.201}, "sites": [["Sn", "2a", 0, 0, 0], ["O", "4f", 0.3059, 0.3059, 0]], "relaxed_in": "r²SCAN", "starting_structure": "a measured one from the Crystallography Open Database"}, "values": {"host_band_gap_eV": 2.84, "stable_charges": [3, 2, 1, 0], "further_charges_may_be_stable": true, "transition_levels": [{"charges": "+3/+2", "above_valence_band_eV": 2.62, "below_conduction_band_eV": 0.22, "kind": "shallow donor"}, {"charges": "+2/+1", "above_valence_band_eV": 2.74, "below_conduction_band_eV": 0.1, "kind": "shallow donor"}, {"charges": "+1/0", "above_valence_band_eV": 2.81, "below_conduction_band_eV": 0.02, "kind": "shallow donor"}], "formation_energy_with_fermi_level_at_valence_band_top_eV": {"+3": -5.25, "+2": -2.63, "+1": 0.11, "0": 2.92}, "formation_energy_with_fermi_level_in_mid_gap_eV": -0.99, "growth_for_these_energies": {"favours_the_defect": "most", "chemical_potentials_from_elements_at_0_K_eV": {"Al": -4.07}, "in_equilibrium_with": ["elemental Sn", "solid Al₂O₃ from the Materials Project"]}}, "ground_state": {"method": "r²SCAN", "program": "our DFT code", "energy_above_hull_meV_per_atom": 0, "magnetic_order": "none"}, "notes_on_the_results": {"notes": ["Aligned by the mean electrostatic potential, HSE06's valence-band top lies 0.90 eV below r²SCAN's, and its conduction-band bottom 0.15 eV above r²SCAN's, whose gap is 1.80 eV with the supercell's settings. These values leave out spin–orbit coupling, which hardly changes the ground state's gap. Unless it is said below, a deep level stays put while those edges move, so its depth changes by that edge's shift.", "The formation energies and levels are from single points in our DFT code with r²SCAN, at the same k-point, on the structures that VASP relaxed: the perfect cell's and the defect's at a charge of +3. The elements' energies are our DFT code's too, as the chemical potentials are. The structures, the spins, the orbitals that decide which states count, the band masses and the changes in the larger supercell are VASP's. So are r²SCAN's own gap and band edges above.", "With r²SCAN, VASP also relaxed the states that are stable or nearly so in a larger supercell, of 144 atoms whose images lie 13.5 Å apart, and corrected them likewise. That changed their energies by 0.00 eV at +3. The results include those changes, while the structures and any other state's energy are the first cell's. Counting from the valence-band top, the first cell alone gave (+3/+2) shallow, about 0.22 eV from the conduction-band bottom by a hydrogen-like model; (+2/+1) shallow, about 0.099 eV from the conduction-band bottom by a hydrogen-like model; (+1/0) shallow, about 0.025 eV from the conduction-band bottom by a hydrogen-like model.", "The level (+3/+2) is shallow: no deeper state of its electron was found by a search that began in PBEsol, and a hydrogen-like model with a calculated band mass of 0.22 free-electron masses binds it by roughly 0.22 eV. The level (+2/+1) is shallow: no deeper state of its electron was found by a search that began in PBEsol, and a hydrogen-like model with a calculated band mass of 0.22 free-electron masses binds it by roughly 0.099 eV. The level (+1/0) is shallow: no supercell had that charge, and a hydrogen-like model with a calculated band mass of 0.22 free-electron masses binds it by roughly 0.025 eV.", "At a charge of +3, it has 6 O at 1.80 to 2.00 Å.", "From its element at 0 K, whatever else that would form, it costs 4.07 eV less.", "No run was made at a charge of 0, so a deeper state there isn't ruled out. No run was made at a negative charge, since the search stops where PBEsol shows no level of the defect's own for more electrons, so such a state isn't ruled out.", "O₂ is taken as no richer than at 1000 K and 1 bar, and all else is at 0 K. With the Fermi level less than 1.75 eV above the valence-band top its energy is below zero, so it would form until it had pushed the Fermi level back.", "The size correction reaches 2.1 eV in the first supercell, so the energy at a charge of +3 is less sure. Only its likeliest places were calculated, so a lower one may have been missed. Only the nearest neighbours are listed, so longer bonds may be left out. HSE06 often makes so wide a gap too narrow, by a few tenths of an eV or, in the widest, by over 2 eV, so levels may lie further from one edge or both than is given, and one just inside the true gap may be missed. The edges' error also passes into the formation energies of charged states, and of those with a shallow or localised carrier.", "The functionals r²SCAN, HSE06 and DD-RSH-CAM agree that this defect can turn positive (a donor level), and that it is stable at a charge of +3, +2, +1 and 0. A level counts here however deep it is, and needn't dope the crystal. Further charges may be stable in each. Of the levels that can be compared, (+3/+2) differs most: r²SCAN, HSE06 and DD-RSH-CAM make it shallow by the same hydrogen-like model, and differ by 3% of the gap. These results aren't independent: each hybrid starts from r²SCAN's structures and spins and tries no other charge, and r²SCAN takes HSE06's band edges. The programs differ too, since r²SCAN's energies are our DFT code's and a hybrid's are VASP's, which can account for part of any disagreement."]}, "run_times": {"this_property": ["Our DFT code, r²SCAN single point, 3 runs: from 2 s (6 atoms, 175 k-points) to 52 s (73 atoms, 1 k-point, charged cell) on 4 vCPUs, summing to 67 s.", "Our DFT code, HSE06 single point (6 atoms, 175 k-points): 9 s on 16 vCPUs (AMD EPYC).", "Our DFT code, r²SCAN single point with band energies (6 atoms, 250 k-points, bands at 4 k-points): 5 s on 4 vCPUs (AMD EPYC).", "Our DFT code, r²SCAN DFPT Γ-point phonons, permittivity and Born charges with their ground state (6 atoms, 192 k-points, further k-points of its own for the field's response): 4 s on one H100 GPU.", "pydefect, finite-size charge corrections, 10 runs: 2 to 3 s each on 4 vCPUs (Intel Xeon), summing to 21 s.", "Its runs, timed or not, include those on the perfect crystal, and any on an element, but not those behind its hull of competing phases."]}}